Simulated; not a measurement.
{"formula": "TiFeCuGa", "space_group": "F-43m", "property": "altermagnetism and spin splitting", "method": {"name": "r²SCAN", "program": "dft", "known_error": "Its classing of a given order agreed with a second analysis for all 137 antiferromagnets in our tests, so it is as sure as the calculated order and structure."}, "notes": ["The remaining notes are on the crystal's structure and ground state.", "r²SCAN puts the magnetic metals Cr, Fe and Co too low in energy beside many of their compounds, so one that has been made can seem unstable, most of all where that element is among its competing phases.", "r²SCAN can give a metal moments that are too large, or that the real one lacks, and can choose the wrong order."], "caution": "The crystal's structure or ground state is in some doubt; see the notes after the results.", "values": {"is_altermagnet": false, "largest_spin_moment_within_a_sphere_μB": 2.01}, "structure": {"cell": {"a": 5.944}, "sites": [["Ti", "4a", 0, 0, 0], ["Fe", "4c", 0.25, 0.25, 0.25], ["Cu", "4d", 0.75, 0.75, 0.75], ["Ga", "4b", 0.5, 0.5, 0.5]], "relaxed_in": "r²SCAN", "starting_structure": "a calculated one from the Open Quantum Materials Database"}, "ground_state": {"method": "r²SCAN", "program": "dft", "energy_above_hull_meV_per_atom": 64, "magnetic_order": "antiferromagnetic"}, "notes_on_the_results": {"notes": ["In the calculated order, spins are opposed in 2/3 of the Fe–Fe pairs at 4.20 Å and in none at 5.94 Å. The real crystal's pattern can be another.", "It isn't an altermagnet, since a translation takes one spin's atoms to the other's, which makes the two spins' bands the same at every k-point. None of the orders that were searched is one.", "The remaining notes are on the crystal's structure and ground state.", "In its magnetic order, a distortion strains the crystal by up to 0.3%, which is averaged out in the structure that is given."]}}